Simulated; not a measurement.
{"formula": "Mn7V5O16", "space_group": "P2_1/c", "property": "band gap", "method": {"name": "HSE06, without phonons or spin–orbit coupling", "program": "dft", "known_error": "In our tests on 44 magnetic insulators of 3d metals, HSE06 missed the measured gap, mostly an edge of absorption, by 0.7 eV on average, and was usually too wide."}, "notes": ["HSE06 can hold up moments and open a false gap in a compound that is really a metal, as many with one d electron or a mixed valence are.", "Coordinates of k are in the reciprocal axes of the conventional cell.", "The remaining notes are on the crystal's structure and ground state.", "The crystal's structure is within 0.1 Å of space group Pnnm.", "r²SCAN+U can choose the wrong magnetic order, or give one to a crystal that really has none.", "With a U, an order of the d orbitals can distort a crystal far more than it really does."], "values": {"band_gap_eV": 1.73, "gap_type": "indirect", "valence_top_at": "zone-boundary point k = (0.5, 0.5, −0.5)", "conduction_bottom_at": "zone-boundary point k = (0.5, 0, −0.5)", "least_direct_gap_eV": 1.76, "least_direct_gap_at": "zone-boundary point k = (0.5, 0, −0.5)", "sizes_of_the_largest_moments_within_atomic_spheres_μB": {"Mn": 4.04, "V": 1.52}}, "structure": {"cell": {"a": 5.964, "b": 11.833, "c": 10.667, "beta": 123.81}, "sites": [["Mn", "2a", 0, 0, 0], ["Mn", "4e", 0.0051, 0.2491, 0.0022], ["Mn", "4e", 0.3819, 0.6279, 0.8817], ["Mn", "4e", 0.3827, 0.1244, 0.8813], ["V", "2c", 0, 0, 0.5], ["V", "4e", 0.0091, 0.1246, 0.2544], ["V", "4e", 0.4935, 0.6243, 0.2454], ["O", "4e", 0.2022, 0.6223, 0.4841], ["O", "4e", 0.2091, 0.1315, 0.4843], ["O", "4e", 0.2278, 0.5082, 0.2302], ["O", "4e", 0.23, 0.6277, 0.0119], ["O", "4e", 0.2444, 0.1233, 0.0209], ["O", "4e", 0.2445, 0.7338, 0.248], ["O", "4e", 0.2545, 0.0122, 0.2516], ["O", "4e", 0.2537, 0.236, 0.2503]], "relaxed_in": "r²SCAN+U (U = 1.7 eV on Mn and 1 eV on V)", "starting_structure": "a calculated one from the Materials Project"}, "ground_state": {"method": "r²SCAN+U", "program": "dft", "energy_above_hull_meV_per_atom": 12, "band_gap_eV": 0.55, "magnetic_order": "antiferromagnetic"}, "notes_on_the_results": {"notes": ["At their nearest, the two edges' k-points lie 0.27 Å⁻¹ apart.", "The remaining notes are on the crystal's structure and ground state.", "The crystal's relaxation began in space group Pnnm with 56 atoms in the primitive cell, and didn't keep that symmetry.", "Against the structure on which the magnetic orders were first compared, the lowest one's relaxation shifts atoms by up to 0.08 Å."]}, "run_times": {"this_property": ["HSE06 single point with band energies (56 atoms, 12 k-points, bands at 5 k-points, spin-polarised): 4.2 min on 32 vCPUs (Intel Xeon)."]}}